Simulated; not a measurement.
{"formula": "Y3Au4Si4", "space_group": "Immm", "property": "plasma frequency and Fermi velocity", "method": {"name": "r²SCAN", "program": "The DFT code and BoltzTraP2 26.3.1", "known_error": "In our tests on 28 metals, its plasma frequencies missed the measured ones by 13% in the median and were mostly too high, most of all in the magnets Fe and FeSn, at 1.7 and 2.6 times the measured."}, "notes": ["BoltzTraP2 interpolated the bands from 454 irreducible k-points. The sums over the Fermi surface are at 300 K, without spin–orbit coupling. The plasma frequency is Drude's, unscreened. All electrons are taken to have one mean free path λ, which isn't calculated. Correlations that make electrons heavier are left out."], "caution": "The crystal's structure or ground state is in some doubt; see the notes after the results.", "structure": {"cell": {"a": 4.276, "b": 6.922, "c": 14.143}, "sites": [["Y", "2a", 0, 0, 0], ["Y", "4j", 0.5, 0, 0.3736], ["Au", "8l", 0, 0.2995, 0.3349], ["Si", "4h", 0, 0.1755, 0.5], ["Si", "4i", 0, 0, 0.2165]], "relaxed_in": "r²SCAN", "starting_structure": "a guess, made by putting other elements into another crystal's structure, and relaxing or resizing it with learned potentials"}, "values": {"plasma_frequency_eV": 2.81, "rms_fermi_velocity_1e5_m_per_s": 5.43, "resistivity_times_mean_free_path_1e-16_ohm_m2": 37.8, "lowest_plasma_frequency_eV": 2.06, "highest_plasma_frequency_eV": 3.89, "resistivity_times_mean_free_path_along_best_axis_1e-16_ohm_m2": 22.0, "resistivity_times_mean_free_path_along_worst_axis_1e-16_ohm_m2": 70.8}, "ground_state": {"method": "r²SCAN", "program": "dft", "energy_above_hull_meV_per_atom": 41, "magnetic_order": "none"}, "notes_on_the_results": {"notes": ["The plasma frequency is 3.89 eV along a, 2.07 along b and 2.06 along c, with a root mean square of 2.81. On their own k-mesh, these sums have 0.19 states per eV and atom at the Fermi level.", "The resistivity times λ is 22.0 × 10⁻¹⁶ Ω m² along a, 50.7 along b and 70.8 along c, with a harmonic mean of 37.8.", "The remaining notes are on the crystal's structure and ground state.", "The crystal lies 41 meV per atom above another structure of this formula, one from OQMD in space group Immm too but with its atoms arranged differently."]}, "run_times": {"this_property": ["r²SCAN single point with band energies, 5 runs (11 atoms, 240 k-points): from 9 s (bands at 77 k-points) to 22 s (bands at 320 k-points) on 16 vCPUs (AMD EPYC), summing to 70 s.", "BoltzTraP2, band interpolation and Boltzmann transport, 3 runs (11 atoms, 4 bands): from 3 s (77 irreducible k-points) to 3 s (454 irreducible k-points) on 4 vCPUs (AMD EPYC), summing to 9 s.", "Together these used 19 vCPU-minutes."]}}